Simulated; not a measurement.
{"material": "amorphous SiO₂/largely crystalline HfO₂ with an oxide layer of 75% Sn and 25% Ti", "family": "dipole layers between amorphous silica and largely crystalline hafnia", "design": {"dopant": "Ti", "codopant": "Sn", "share": 75}, "added_cations_1e14_per_cm2": {"Sn": 5.44, "Ti": 1.81}, "method": "Learned potentials made this structure. NEP89 quenched the two films, and PET-MAD relaxed them, and then, with every mass set to 25 u, melted the middle of the stack at 5000 K, held it at 3200 K for 4.5 ps, cooled it to 1400 K in 9 ps and then to 100 K, and relaxed it. r²SCAN at 500 eV (PAW, Γ point, dipole correction) then relaxed it for up to 12 steps, towards 0.12 eV/Å. Atoms tagged 0 stayed where the potentials put them, and those tagged 2 moved as one body. The undoped stacks' and crystalline oxides' values were calculated beforehand in the DFT code, with the same PAW files. A threshold shift is the vacuum step of a blank, which is the same stack with a layer of HfO₂, less this stack's.", "check_against_measurements": "This method missed its check: for six elements, differences between mean shifts were 0.32 V off, where 0.25 was allowed and predicting no change gives 0.44. That supports a large change's direction, and not its size. The other quantities are unchecked. No measured shift was compared for Sn. Measured with Ti alone, in other stacks: about +0.25 V for 1 nm of its oxide (Maeng et al., Applied Physics Letters 96, 082905, 2010).", "limits": "There is no silicon channel, gate metal or fixed charge, and the layer was put at the interface by hand. The potentials have no explicit long-range electrostatics. PET-MAD's energies favour large dipoles more than r²SCAN's do, so it probably exaggerates differences between layers. The slab's free faces can set its gap. The melt's height is fixed by an assumed volume for each oxide, which the added thickness mostly repeats.", "note": "This is one small glass. Its step scatters from glass to glass by 0.6 to 1.2 V, depending on the layer, so only the mean of many is a prediction. A state's shares are as the DFT code divides it among the atoms, and another division would give other shares.", "zero_of_the_shifts": "The blank only adds HfO₂ to HfO₂, which should shift nothing, yet its vacuum step lies 0.26 ± 0.05 V from that of the stack with no layer, for an unknown cause. So the zero of these shifts is unsure by about that much, and those from the blank were mostly more negative than the measured ones. This layer's mean shift is negative from the blank and positive from the stack with no layer, so the calculation doesn't show which way it moves a threshold.", "threshold_shift_of_all_cells_V": {"mean": -0.177, "standard_error": 0.064, "cells": 120, "mean_from_the_stack_with_no_layer": 0.059}, "r2SCAN": {"vacuum_step_hafnia_less_silica_eV": -1.921, "slab_gap_eV": 3.07, "highest_filled_state_shares": {"O": 0.95, "Si": 0.0, "Hf": 0.04, "Sn": 0.0, "Ti": 0.01}, "lowest_empty_state_shares": {"O": 0.54, "Si": 0.02, "Hf": 0.03, "Sn": 0.33, "Ti": 0.08}, "threshold_shift_V": 0.631, "largest_force_left_eV_per_angstrom": 0.101, "dopants": {"Sn": {"effective_coordination_number": 4.74, "oxygen_bond_angstrom": 2.014, "share_of_its_oxygens_on_Si": 0.3, "share_of_its_oxygens_on_Hf": 0.67}, "Ti": {"effective_coordination_number": 5.05, "oxygen_bond_angstrom": 1.921, "share_of_its_oxygens_on_Si": 0.27, "share_of_its_oxygens_on_Hf": 0.73}}, "Si_O_Si_bridges": 42, "oxygens_on_one_Si": 12, "O_O_bonds": 0}, "structure_from_the_learned_potentials": {"cell_angstrom": [10.5, 10.5, 29.0], "elements": "O Si O Si O O O Si Si Si Si O O O O O O O Si O O O O O O O O Si Si O O O Si Si Si Si O O O O O Si O Si Si O O Si O O O Si Si Si O O Si O O O O O O O O O O Si Si O O Si O O O Hf Hf O O O O Hf Hf O O Hf O O O Hf Hf O Hf O O O O O O Hf Hf Hf O Hf Hf O O O O O O O O O Hf Hf Hf O O O O Hf Hf O O O Hf O O Hf O Hf Hf O Hf O O O O Hf O O O O Sn Ti O O O O O O O Sn O O Sn O O O O Sn O O O Ti Sn Sn", "tags": "000111001000100001110011001000101100001100001110000111111100111110111110122111221122221221111121112222111211111111122221222222111121212122122222111111111111111111111111", "positions_angstrom": [[5.39, 8.342, 5.7], [2.246, 3.444, 5.784], [2.34, 6.485, 7.768], [3.588, 9.062, 10.678], [9.106, 5.169, 10.572], [2.772, 2.008, 19.528], [1.194, 2.421, 5.066], [0.856, 8.887, 6.282], [7.766, 4.423, 10.01], [4.861, 2.137, 6.398], [2.404, 6.354, 6.138], [0.125, 1.775, 7.391], [9.571, 9.492, 10.33], [1.341, 10.381, 5.844], [5.27, 7.155, 8.015], [6.27, 3.005, 6.41], [5.158, 4.375, 8.258], [3.249, 3.821, 9.686], [2.165, 1.224, 10.931], [5.523, 6.94, 12.494], [3.773, 2.955, 5.491], [7.704, 4.504, 8.294], [6.184, 3.874, 16.129], [0.893, 5.508, 14.523], [3.962, 6.274, 5.77], [1.108, 8.76, 7.88], [2.482, 8.132, 9.942], [6.443, 4.4, 7.263], [5.823, 9.786, 6.313], [7.312, 9.922, 5.724], [7.312, 0.378, 10.096], [1.628, 7.661, 5.544], [5.57, 5.355, 12.172], [6.768, 1.706, 10.871], [0.986, 2.712, 8.371], [5.941, 8.342, 8.871], [6.418, 5.698, 6.271], [5.719, 9.681, 7.942], [3.31, 0.148, 10.486], [4.097, 6.96, 17.975], [4.353, 1.982, 7.949], [0.433, 1.247, 5.888], [5.031, 0.62, 5.84], [8.786, 10.09, 6.277], [9.625, 1.202, 14.571], [5.671, 9.237, 13.816], [5.056, 8.614, 10.181], [1.553, 7.498, 8.781], [9.752, 8.802, 6.014], [9.444, 0.815, 5.425], [1.853, 4.984, 5.448], [2.818, 4.046, 11.223], [0.159, 5.121, 10.092], [4.681, 8.103, 13.255], [1.16, 0.506, 11.934], [2.666, 2.529, 11.779], [6.591, 5.041, 15.051], [5.408, 2.373, 10.236], [0.121, 3.906, 9.018], [8.699, 10.322, 7.892], [7.511, 8.348, 9.235], [6.483, 5.095, 10.824], [6.187, 4.641, 13.505], [0.41, 6.6, 9.474], [1.488, 1.733, 9.552], [2.088, 3.343, 7.382], [1.362, 4.815, 11.189], [8.295, 9.801, 9.382], [4.558, 3.116, 9.072], [7.864, 2.879, 10.528], [6.495, 1.336, 12.418], [5.295, 6.881, 6.413], [2.294, 7.456, 16.398], [7.697, 0.568, 23.93], [7.368, 9.318, 22.117], [4.715, 5.947, 19.744], [6.956, 0.596, 17.39], [10.306, 7.762, 15.506], [10.137, 0.573, 23.879], [4.84, 9.324, 21.92], [3.161, 9.704, 18.61], [1.784, 3.783, 18.342], [1.006, 4.068, 22.405], [2.446, 4.066, 23.932], [4.887, 7.572, 23.879], [8.842, 5.818, 23.505], [6.366, 5.848, 18.438], [7.696, 4.068, 23.934], [2.119, 2.318, 22.118], [9.575, 2.143, 19.87], [4.447, 2.71, 16.134], [8.622, 9.819, 18.066], [7.333, 4.004, 18.515], [5.493, 0.599, 20.25], [2.446, 0.567, 23.932], [0.184, 2.356, 14.204], [5.624, 1.047, 15.731], [8.662, 0.475, 20.32], [7.369, 2.319, 22.118], [3.591, 5.817, 23.506], [3.592, 9.316, 23.505], [6.256, 4.069, 22.407], [0.724, 7.639, 20.233], [10.029, 5.761, 19.755], [9.81, 9.396, 19.82], [2.118, 9.318, 22.117], [5.5, 2.229, 18.038], [6.076, 9.352, 18.2], [8.08, 2.118, 18.217], [0.751, 4.062, 20.171], [2.644, 2.13, 17.038], [5.974, 4.042, 20.203], [0.387, 2.132, 18.337], [3.426, 7.571, 20.166], [4.625, 2.445, 19.839], [1.005, 0.568, 22.406], [8.842, 2.318, 23.507], [10.137, 4.073, 23.876], [10.091, 2.325, 21.921], [6.037, 7.668, 20.225], [7.697, 7.568, 23.931], [1.006, 7.568, 22.404], [8.842, 9.318, 23.506], [2.446, 7.566, 23.93], [10.09, 9.327, 21.92], [10.09, 5.827, 21.92], [4.728, 9.261, 19.813], [8.774, 7.52, 19.718], [8.633, 3.994, 20.066], [2.096, 7.748, 18.554], [2.119, 5.816, 22.117], [9.728, 5.831, 16.183], [6.256, 7.568, 22.406], [0.742, 0.416, 20.25], [6.255, 0.567, 22.405], [10.256, 0.15, 15.66], [7.369, 5.817, 22.119], [10.137, 7.573, 23.876], [3.558, 4.383, 19.29], [3.591, 2.317, 23.507], [4.841, 2.324, 21.923], [4.886, 4.072, 23.878], [4.887, 0.569, 23.878], [4.84, 5.826, 21.922], [1.528, 7.428, 14.482], [3.949, 6.397, 16.236], [7.666, 9.868, 15.79], [8.202, 5.252, 15.145], [0.551, 4.141, 16.629], [5.684, 6.322, 15.532], [4.01, 4.863, 11.96], [8.971, 5.179, 17.982], [3.385, 4.701, 16.516], [10.325, 9.65, 12.106], [9.123, 0.16, 13.308], [0.733, 8.092, 12.802], [7.248, 7.667, 18.437], [8.472, 7.466, 16.892], [8.136, 1.739, 14.948], [3.606, 7.349, 14.317], [0.649, 9.325, 18.094], [1.77, 0.655, 18.416], [1.081, 5.921, 18.389], [3.304, 2.968, 14.518], [3.575, 8.755, 12.258], [9.324, 9.213, 16.427], [6.78, 0.38, 14.143], [1.519, 3.596, 14.987]]}, "structure_after_r2SCAN": {"cell_angstrom": [10.5, 10.5, 29.0], "elements": "O Si O Si O O O Si Si Si Si O O O O O O O Si O O O O O O O O Si Si O O O Si Si Si Si O O O O O Si O Si Si O O Si O O O Si Si Si O O Si O O O O O O O O O O Si Si O O Si O O O Hf Hf O O O O Hf Hf O O Hf O O O Hf Hf O Hf O O O O O O Hf Hf Hf O Hf Hf O O O O O O O O O Hf Hf Hf O O O O Hf Hf O O O Hf O O Hf O Hf Hf O Hf O O O O Hf O O O O Sn Ti O O O O O O O Sn O O Sn O O O O Sn O O O Ti Sn Sn", "tags": "000111001000100001110011001000101100001100001110000111111100111110111110122111221122221221111121112222111211111111122221222222111121212122122222111111111111111111111111", "positions_angstrom": [[5.39, 8.342, 5.7], [2.246, 3.444, 5.784], [2.34, 6.485, 7.768], [3.589, 9.073, 10.643], [9.086, 5.165, 10.566], [2.407, 1.933, 19.274], [1.194, 2.421, 5.066], [0.856, 8.887, 6.282], [7.755, 4.413, 10.0], [4.861, 2.137, 6.398], [2.404, 6.354, 6.138], [0.125, 1.775, 7.391], [9.596, 9.472, 10.243], [1.341, 10.381, 5.844], [5.27, 7.155, 8.015], [6.27, 3.005, 6.41], [5.158, 4.375, 8.258], [3.21, 3.814, 9.648], [2.168, 1.195, 10.895], [5.478, 6.916, 12.44], [3.773, 2.955, 5.491], [7.704, 4.504, 8.294], [6.12, 3.846, 16.056], [0.767, 5.438, 14.374], [3.962, 6.274, 5.77], [1.108, 8.76, 7.88], [2.486, 8.134, 9.928], [6.443, 4.4, 7.263], [5.823, 9.786, 6.313], [7.312, 9.922, 5.724], [7.309, 0.369, 10.064], [1.628, 7.661, 5.544], [5.508, 5.332, 12.112], [6.745, 1.698, 10.811], [0.986, 2.712, 8.371], [5.941, 8.342, 8.871], [6.418, 5.698, 6.271], [5.719, 9.681, 7.942], [3.334, 0.156, 10.423], [3.851, 6.958, 17.817], [4.353, 1.982, 7.949], [0.433, 1.247, 5.888], [5.031, 0.62, 5.84], [8.786, 10.09, 6.277], [9.513, 1.132, 14.408], [5.612, 9.178, 13.786], [5.063, 8.614, 10.182], [1.553, 7.498, 8.781], [9.752, 8.802, 6.014], [9.444, 0.815, 5.425], [1.853, 4.984, 5.448], [2.778, 4.023, 11.184], [0.138, 5.12, 10.088], [4.62, 8.07, 13.193], [1.202, 0.426, 11.905], [2.66, 2.504, 11.732], [6.514, 5.016, 14.958], [5.394, 2.397, 10.213], [0.121, 3.906, 9.018], [8.699, 10.322, 7.892], [7.509, 8.335, 9.227], [6.462, 5.079, 10.801], [6.048, 4.576, 13.452], [0.412, 6.598, 9.478], [1.466, 1.713, 9.54], [2.088, 3.343, 7.382], [1.323, 4.785, 11.19], [8.288, 9.788, 9.357], [4.536, 3.124, 9.056], [7.854, 2.868, 10.514], [6.392, 1.298, 12.328], [5.295, 6.881, 6.413], [2.103, 7.374, 16.228], [7.334, 0.47, 23.687], [7.006, 9.22, 21.874], [4.413, 5.847, 19.52], [6.661, 0.467, 17.247], [10.138, 7.735, 15.311], [9.775, 0.474, 23.636], [4.477, 9.226, 21.677], [2.769, 9.608, 18.388], [1.445, 3.675, 18.165], [0.644, 3.969, 22.162], [2.083, 3.968, 23.689], [4.524, 7.474, 23.636], [8.48, 5.72, 23.262], [6.084, 5.772, 18.242], [7.334, 3.969, 23.691], [1.757, 2.219, 21.874], [9.21, 2.04, 19.636], [4.274, 2.715, 15.944], [8.261, 9.666, 17.935], [6.987, 3.898, 18.232], [5.122, 0.492, 19.964], [2.084, 0.468, 23.688], [0.106, 2.235, 13.993], [5.473, 1.052, 15.547], [8.315, 0.38, 20.134], [7.006, 2.221, 21.875], [3.228, 5.719, 23.263], [3.229, 9.218, 23.262], [5.894, 3.971, 22.164], [0.38, 7.553, 19.992], [9.623, 5.648, 19.514], [9.459, 9.284, 19.615], [1.756, 9.22, 21.874], [5.189, 2.192, 17.838], [5.714, 9.216, 17.938], [7.762, 1.994, 18.028], [0.404, 3.989, 19.934], [2.376, 2.127, 16.77], [5.611, 3.95, 19.963], [0.041, 2.04, 18.087], [3.064, 7.458, 19.96], [4.27, 2.361, 19.608], [0.643, 0.47, 22.163], [8.48, 2.22, 23.264], [9.775, 3.975, 23.633], [9.729, 2.227, 21.678], [5.697, 7.585, 19.995], [7.335, 7.469, 23.688], [0.644, 7.47, 22.16], [8.479, 9.219, 23.263], [2.084, 7.468, 23.686], [9.728, 9.229, 21.677], [9.728, 5.728, 21.677], [4.37, 9.134, 19.565], [8.406, 7.393, 19.531], [8.282, 3.905, 19.832], [1.766, 7.643, 18.342], [1.756, 5.718, 21.874], [9.616, 5.782, 16.052], [5.894, 7.47, 22.162], [0.386, 0.316, 19.979], [5.893, 0.469, 22.162], [10.1, 0.133, 15.58], [7.007, 5.719, 21.876], [9.775, 7.475, 23.633], [3.213, 4.315, 19.032], [3.229, 2.219, 23.264], [4.479, 2.225, 21.68], [4.524, 3.974, 23.635], [4.525, 0.471, 23.634], [4.478, 5.728, 21.679], [1.4, 7.34, 14.336], [3.858, 6.4, 16.057], [7.514, 9.879, 15.676], [8.114, 5.235, 14.958], [0.36, 4.037, 16.406], [5.631, 6.317, 15.446], [3.952, 4.872, 11.896], [8.652, 5.036, 17.724], [3.377, 4.698, 16.26], [10.34, 9.594, 12.007], [9.078, 0.032, 13.189], [0.705, 7.988, 12.632], [6.95, 7.589, 18.176], [8.319, 7.406, 16.745], [8.043, 1.733, 14.693], [3.515, 7.31, 14.218], [0.272, 9.205, 17.823], [1.42, 0.581, 18.145], [0.642, 5.877, 18.081], [3.168, 2.95, 14.317], [3.537, 8.777, 12.22], [9.206, 9.143, 16.314], [6.68, 0.356, 14.026], [1.367, 3.499, 14.798]]}, "run_times": ["melt and quench of 2 cells with the learned potential PET-MAD, 64 runs (168 atoms): 2,033 to 5,583 s each on 4 vCPUs (AMD EPYC, Intel Xeon).", "r²SCAN relaxation, 127 runs (168 atoms): 109 to 1,089 s each on 16 vCPUs (AMD EPYC, Intel Xeon).", "HSE06 single point, 3 runs (168 atoms): 490 to 1,494 s each on 16 vCPUs (AMD EPYC, Intel Xeon)."]}